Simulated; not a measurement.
{"formula": "Sc2V3O8", "space_group": "P-1", "property": "electric field gradients and quadrupole couplings", "method": {"name": "r²SCAN+U (U = 1 eV on V)", "program": "dft", "known_error": "In our tests on 74 crystals, none a known magnet or with a U, 83 quadrupole couplings lay typically 10% from the measured ones, but small ones can be far off, and in four salts with nearly degenerate d orbitals Fe's Mössbauer splittings were mostly 1.6 to 3 times too large."}, "notes": ["The gradients are for atoms at rest. Vzz is the tensor's principal value of largest size. A coupling is the size of eQVzz/h, for the isotope's tabulated quadrupole moment Q (Stone, IAEA, INDC(NDS)-0833, 2021). A site's number counts its element's sites in the structure's order.", "The gradients are those of the magnetic state, whose order, uneven filling of the orbitals or slight distortion can give a site a gradient or an asymmetry that the structure's symmetry forbids. Where it makes a site's atoms differ, the largest is given. An NQR line leaves out the hyperfine field of that order, which would split it.", "The remaining notes are on the crystal's structure and ground state.", "In our tests on oxides, the gap in r²SCAN with a U missed measured ones by 0.5 eV on average, and was about as often too wide as too narrow.", "r²SCAN+U can choose the wrong magnetic order, or give one to a crystal that really has none.", "With a U, an order of the d orbitals can distort a crystal far more than it really does."], "caution": "The crystal's structure or ground state is in some doubt; see the notes after the results.", "values": {"sites": {"Sc": {"Vzz_1e21_V_per_m2": -3.43, "asymmetry": 0.26, "isotope": "45Sc", "quadrupole_coupling_size_MHz": 18.2, "highest_NQR_line_MHz": 3.88}, "V1": {"Vzz_1e21_V_per_m2": -7.83, "asymmetry": 0.09, "Vzz_axis": "at 70° to its shortest bond (to O)", "isotope": "51V", "quadrupole_coupling_size_MHz": 9.84, "highest_NQR_line_MHz": 2.11}, "V2": {"Vzz_1e21_V_per_m2": -4.79, "asymmetry": 0.56, "Vzz_axis": "towards a neighbouring O", "isotope": "51V", "quadrupole_coupling_size_MHz": 6.02, "highest_NQR_line_MHz": 1.25}, "O1": {"Vzz_1e21_V_per_m2": -2.06, "asymmetry": 0.04, "isotope": "17O", "quadrupole_coupling_size_MHz": 1.28, "highest_NQR_line_MHz": 0.383}, "O2": {"Vzz_1e21_V_per_m2": -1.38, "asymmetry": 0.63, "isotope": "17O", "quadrupole_coupling_size_MHz": 0.857, "highest_NQR_line_MHz": 0.241}, "O3": {"Vzz_1e21_V_per_m2": -2.64, "asymmetry": 0.76, "isotope": "17O", "quadrupole_coupling_size_MHz": 1.64, "highest_NQR_line_MHz": 0.45}, "O4": {"Vzz_1e21_V_per_m2": -2.05, "asymmetry": 0.28, "isotope": "17O", "quadrupole_coupling_size_MHz": 1.27, "highest_NQR_line_MHz": 0.375}}}, "structure": {"cell": {"a": 4.981, "b": 5.753, "c": 6.01, "alpha": 118.35, "beta": 107.87, "gamma": 90.23}, "sites": [["Sc", "2i", 0.1648, 0.7305, 0.4632], ["V", "1a", 0, 0, 0], ["V", "2i", 0.4979, 0.7361, 0.0088], ["O", "2i", 0.0917, 0.1135, 0.7626], ["O", "2i", 0.0919, 0.6477, 0.7621], ["O", "2i", 0.4139, 0.6191, 0.2195], ["O", "2i", 0.4313, 0.1157, 0.2154]], "relaxed_in": "r²SCAN+U (U = 1 eV on V)", "starting_structure": "a calculated one from the Alexandria database"}, "ground_state": {"method": "r²SCAN+U", "program": "dft", "energy_above_hull_meV_per_atom": 9, "magnetic_order": "antiferromagnetic", "kind_of_order_is_decided_in_this_method": false}, "notes_on_the_results": {"notes": ["By Löwdin's projections, V1's d orbitals hold 3.28 electrons, and dxy + dx²−y² − (dxz + dyz)/2 − dz² is −0.59, with z along the axis of Vzz; V2's d orbitals hold 3.27 electrons, and dxy + dx²−y² − (dxz + dyz)/2 − dz² is −0.43, with z along the axis of Vzz. These counts move charge from anions to cations, so they compare only between sites with like neighbours, and to about 0.03 electron. A positive imbalance makes Vzz more positive, but uneven p orbitals, which aren't counted, often outweigh it.", "The remaining notes are on the crystal's structure and ground state.", "The crystal's relaxation began in space group C2/m with 13 atoms in the primitive cell, and didn't keep that symmetry.", "The magnetic order is undecided, since an order in a larger cell might lie lower by a rougher run, and the search that included it couldn't be completed.", "Against the structure on which the magnetic orders were first compared, the lowest one's relaxation shifts atoms by up to 0.06 Å.", "The electrons with a U may settle in several states, and this is the lowest that a search found in this cell."]}, "run_times": {"this_property": ["r²SCAN+U single point with electric field gradients (26 atoms, 144 k-points, spin-polarised): 82 s on 16 vCPUs (AMD EPYC).", "r²SCAN+U single point (26 atoms, 144 k-points, spin-polarised): 1.9 min on 16 vCPUs (Intel Xeon).", "Together these used 53 vCPU-minutes."]}}